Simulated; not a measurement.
{"formula": "AgInS2", "space_group": "I-42d", "property": "relaxed structure and ground state", "method": {"name": "HSEsol", "program": "dft", "in_general": "The crystal is relaxed with density functional theory in a plane-wave PAW code, using HSEsol, a hybrid of PBEsol with a quarter of exact exchange at short range, with spin. DFT starts from a learned potential's guess (PET-MAD or PET-OMat) where that lies near the starting structure, and from the starting structure too where the guess goes far. A few collinear magnetic orders are tried wherever a moment survives, and the relaxation keeps the starting symmetry unless such an order lowers it. All this is at 0 K, for perfectly ordered crystals, without zero-point energy, spin–orbit coupling, a Hubbard U or long-range dispersion forces. Here r²SCAN relaxes each crystal first and searches its magnetic orders. HSEsol then relaxes it again on a coarser k-mesh, and its energy is corrected to the usual mesh by the change that r²SCAN shows between the two. In HSE06, where we tested it, that leaves an error of about 2 meV per atom in an insulator, and up to 20 in a metal. Where both functionals give a crystal no moments and a gap of over 0.15 eV, and r²SCAN shows that the coarser mesh displaces its structure, that is corrected in the same way.", "caveats": ["HSEsol keeps HSE06's screening length, which HSE06's authors chose partly by its agreement with 13 solids' measured band gaps, and this crystal may have been among them."]}, "values": {"volume_Å3_per_atom": 23.85, "density_g_per_cm3": 4.99, "formation_energy_eV_per_atom": -0.553, "band_gap_eV": 1.4, "least_direct_gap_eV": 1.4, "magnetic_order": "none"}, "structure": {"cell": {"a": 5.83, "c": 11.228}, "sites": [["Ag", "4a", 0, 0, 0], ["In", "4b", 0, 0, 0.5], ["S", "8d", 0.2613, 0.25, 0.125]], "relaxed_in": "HSEsol", "starting_structure": "a measured one from the Crystallography Open Database", "before_relaxation": {"space_group": "I-42d", "cell": {"a": 5.876, "c": 11.198}, "sites": [["Ag", "4a", 0, 0, 0], ["In", "4b", 0, 0, 0.5], ["S", "8d", 0.2639, 0.25, 0.125]]}}, "measured": ["Measured at an unlisted temperature: a = 5.876 Å and c = 11.198 Å (Vaipolin et al., Crystal Research and Technology, 1988; COD 1509402). The relaxed volume is 1.3% smaller. In the measured cell, the relaxed fractional coordinates put every atom within 0.02 Å of its measured place."], "notes_on_the_results": {"notes": ["Relaxed AgInS₂: space group I-42d, 8 atoms in the primitive cell, 23.85 Å³ per atom, 4.99 g/cm³", "Neighbours: Ag has 4 S at 2.53 Å [AgS₄ tetrahedron]. In has 4 S at 2.46 Å [InS₄ tetrahedron]. S has 2 In at 2.46 Å and 2 Ag at 2.53 Å.", "Formation energy: −0.553 eV per atom, from fcc Ag (space group Fm-3m), tetragonal In (space group I4/mmm) and orthorhombic S₈ (space group Fddd).", "Magnetism: no moments. No lower state with moments came from a search in r²SCAN, or from a start with high spins in HSEsol.", "r²SCAN had relaxed the crystal to 24.62 Å³ per atom.", "Band gap (HSEsol): 1.40 eV, direct, at Γ. On this structure r²SCAN's gap is 0.89 eV, and direct."]}, "run_times": {"this_calculation": ["r²SCAN single point, 5 runs (8 atoms): from 5 s (200 k-points) to 18 s (256 k-points) on 4 vCPUs, summing to 45 s.", "r²SCAN relaxation (8 atoms, 5×5×5 k-mesh, 5 steps): 7 s on 4 vCPUs (AMD EPYC).", "HSEsol single point, 5 runs (8 atoms, 75 k-points): from 27 s to 85 s on 16 vCPUs, summing to 4.7 min.", "PBEsol+U single point (8 atoms, 16 k-points, spin-polarised): 11 s on 4 vCPUs (Intel Xeon).", "HSEsol relaxation (8 atoms, 75 k-points, 4 steps): 6.5 min on 16 vCPUs (Intel Xeon).", "r²SCAN single point with band energies, 2 runs (8 atoms, 147 k-points): 7 s (bands at 3 k-points) and 15 s (bands at 70 k-points) on 4 vCPUs (Intel Xeon).", "Together these used 3.1 vCPU-hours."]}}